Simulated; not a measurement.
{"formula": "Li2ZrF6", "space_group": "P-31m", "property": "the electronic and static permittivities, Born charges and optical vibrations at Γ", "method": {"name": "the dielectric response, starting from the crystal as relaxed in revPBE", "program": "our DFT code", "run_in": "revPBE", "as_run": ["Our DFT code calculated the response to a field and the vibrations at Γ by perturbation theory in revPBE, for the relaxed crystal."], "by_quantity": ["birefringence: revPBE, of the electrons alone, at long wavelengths; in size", "refractive index: revPBE, of the electrons alone, at long wavelengths"], "in_general": "Perturbation theory gives the electronic permittivity and, except in most magnets, the Born charges. Where it can't take the ground state's functional, another stands in. Harmonic vibrations give the ions' part. Against measurements, r²SCAN's electronic permittivity was typically 5% off (HSE06's 2%), at worst 31% high or 66% low, and the top frequency 3%. Across 120 crystals, r²SCAN's static permittivity was typically 4% off below 20, and 21% above. Our DFT code gives the electrons' response and force constants. A repeat uses VASP. Our own scripts take slopes where runs give only forces or Berry phases, impose symmetry and sum rules, find the modes, and apply Gonze and Lee's formulas."}, "notes": ["Our DFT code calculated the response to a field and the vibrations at Γ by perturbation theory in revPBE, for the relaxed crystal."], "values": {"electronic_permittivity": 2.25, "static_permittivity": 13.1, "refractive_index": 1.501, "birefringence": 0.012, "lowest_optical_vibration_at_Γ_in_cm⁻¹": 154, "highest_vibration_at_Γ_without_the_longitudinal_shift_in_cm⁻¹": 541, "highest_vibration_at_Γ_with_the_longitudinal_shift_in_cm⁻¹": 580}, "structure": {"cell": {"a": 5.164, "c": 4.765}, "sites": [["Li", "2c", "1/3", "2/3", 0], ["Zr", "1b", 0, 0, 0.5], ["F", "6k", 0.3206, 0, 0.2475]], "relaxed_in": "revPBE", "starting_structure": "a measured one from the Crystallography Open Database"}, "notes_on_the_results": {"notes": ["Electronic permittivity ε∞, with the ions held: 2.24 in the plane of a and b and 2.28 along c, with a mean of 2.25. Well below the gap and above the vibrations, the mean gives a refractive index of 1.501, and the birefringence is 0.012, with the higher index for a field along c.", "Born charges in e, as means over directions: Li +1.22, Zr +4.47, F −1.15 (principal values −1.97, −0.76 and −0.72).", "Static permittivity, with the ions free and the cell held: 12.1 in the plane of a and b and 15.1 along c, with a mean of 13.1. Of the 10.8 that the ions add to the mean, 2.83 comes from the vibration at 177 cm⁻¹ (kinetic energy 70% F and 22% Zr), 2.67 from that at 167 cm⁻¹ (61% F, 27% Zr and 13% Li) and 2.21 from that at 199 cm⁻¹ (60% F and 40% Li). The polar vibrations' mean frequency, weighted by what each adds and taken over inverse squares, is 194 cm⁻¹.", "Optical vibrations at Γ, without the longitudinal shift, in cm⁻¹: 154, 156 (×2), 167*, 177* (×2), 189, 199* (×2), 226 (×2), 235, 236* (×2), 239*, 289, 295 (×2), 411* (×2), 444 (×2), 458*, 541. Those marked * are infrared-active. The lowest one's kinetic energy is 52% Li and 48% F, and the highest one's 100% F. With the field that a long polar wave brings, the highest frequency in any direction is 580 cm⁻¹, and that vibration's kinetic energy is 61% F, 28% Zr and 11% Li."]}, "run_times": {"this_calculation": ["Our DFT code, revPBE DFPT Γ-point phonons, permittivity and Born charges with their ground state (9 atoms, 96 k-points, 96-point k-mesh for the density and further k-points of its own for the field's response): 11 s on 4 vCPUs (AMD EPYC)."]}}